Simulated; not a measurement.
{"formula": "TaMoN", "space_group": "P4/nmm", "property": "phonon-limited electrical resistivity", "method": {"name": "Harmonic phonons and their coupling to the electrons by linear response in r²SCAN, without spin–orbit coupling, and then the Boltzmann equation, whose result our own script scales to the converged plasma energy", "program": "dft", "known_error": "In our tests it gave 0.35 to 1.6 times the measured resistivities of 37 compounds, and typically 0.85 times."}, "notes": ["The mesh of phonons stands for a supercell 12 Å wide. The electrons' smearing of 0.4 eV, with which the phonons were calculated, can hide a weak charge-density wave. For the sums over the Fermi surface, the phonons and their coupling were interpolated onto a much denser mesh.", "The resistivity that is given without an axis is the inverse of the conductivity's mean over directions, the mean free path is a mean too, and the plasma energy a root mean square.", "Spin–orbit coupling is left out, which may matter with Ta.", "In our tests on 20 superconductors, λ in r²SCAN was typically 1.5 times the value inferred from experiment."], "caution": "Some of these results are doubtful; see the notes after them.", "structure": {"origin_choice": 2, "cell": {"a": 3.077, "c": 7.813}, "sites": [["Ta", "2c", 0.25, 0.25, 0.1663], ["Mo", "2c", 0.25, 0.25, 0.597], ["N", "2c", 0.25, 0.25, 0.8768]], "relaxed_in": "r²SCAN", "starting_structure": "a measured one from the Crystallography Open Database"}, "values": {"resistivity_300K_microohm_cm": 12, "resistivity_by_axis_300K_microohm_cm": {"a": 8.8, "c": 65}, "resistivity_rise_300K_percent_per_K": 0.39, "resistivity_77K_microohm_cm": 1.7, "resistivity_of_8nm_wire_along_best_of_three_axes_300K_microohm_cm": 24, "current_weighted_mean_free_path_300K_nm": 15, "drude_lifetime_300K_fs": 13, "electronic_thermal_conductivity_by_wiedemann_franz_300K_W_per_m_K": 59, "plasma_energy_eV": 5.5, "plasma_energy_by_axis_eV": {"a": 6.6, "c": 2.0}, "root_mean_square_fermi_speed_1e6_m_per_s": 0.79, "states_of_both_spins_at_fermi_level_per_eV_per_atom": 0.23, "electron_phonon_coupling_lambda": 0.41, "transport_electron_phonon_coupling": 0.6, "phonon_energy_below_which_half_of_the_transport_coupling_lies_meV": 18, "phonon_energy_below_which_half_of_the_resistivity_at_77K_lies_meV": 15}, "ground_state": {"method": "r²SCAN", "program": "dft", "energy_above_hull_meV_per_atom": 19, "magnetic_order": "none"}, "notes_on_the_results": {"notes": ["Its bands change steeply within kT of the Fermi level, as in a semimetal, so the values depend strongly on where the functional puts the bands' edges.", "In μΩ cm, the resistivity is 1207 times the transport coupling, λ_tr, over the square of the plasma energy in eV, times 0.91 for how fully 300 K excites the phonons, and times 0.58 for the rest: the current favours the states that scatter least, and the bands change within kT of the Fermi level. The rise with temperature and the value at 77 K are by Ziman's formula, which at 77 K lay 10 to 80% above the full Boltzmann equation in our tests.", "The wire is a square one along a, the best of three directions at right angles, whose walls scatter every electron diffusely. Wires in other directions may differ: in our two tests on cubic metals, they gave up to 7% more in NiAl, and about twice as much in ReO₃.", "The mean free path isn't scaled to the converged plasma energy, and its convergence with the mesh for the Fermi surface wasn't checked. With an eighth of the points on the mesh for the Fermi surface, the resistivity comes out 2% higher, and changes by up to 2% along single directions, and the wire's differs by 2%. The full mesh's density of states is within 3% of the converged one. The phonons' own mesh wasn't refined. At q = (0, 0, 0.5), q = (0.5, 0, 0.5) and q = (0.5, 0.5, 0.5) in the reciprocal axes of the cell that is given, where a distortion would double the primitive cell, the phonons are merely interpolated, so an instability there could be missed."]}, "run_times": {"this_property": ["r²SCAN single point, 2 runs (6 atoms): 6 s (128 k-points) and 12 s (1,152 k-points) on 4 vCPUs (AMD EPYC).", "r²SCAN relaxation (6 atoms, 486 k-points, 3 steps): 8 s on 4 vCPUs (AMD EPYC).", "r²SCAN DFPT electron–phonon coupling with its ground state, Boltzmann resistivity and Eliashberg equations (6 atoms, 432 k-points, 16-point q-mesh, 8,192-point fine k- and q-mesh): 19 min on 16 vCPUs (AMD EPYC).", "Together these used 5.1 vCPU-hours."]}}